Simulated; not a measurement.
{"formula": "Na2BeSiO4", "space_group": "P2_1/c", "property": "elastic stiffness", "method": {"name": "r²SCAN, from the stresses under strains of about 1% with the atoms relaxed, at 0 K", "program": "dft", "known_error": "In our tests of r²SCAN on semiconductors and insulators without moments, the bulk modulus was typically 6% from the measured one (167 crystals), and the shear modulus 4%, mostly too high (57)."}, "notes": ["The constants are the independent ones, in Voigt's notation, with x along a and y in the plane of a and b.", "The first three moduli are a polycrystal's, as Hill's means of Reuss's and Voigt's bounds, and they give the sound speeds and the Debye temperature. The hydrostatic bulk modulus is a single crystal's, in the limit of zero pressure. The minimum conductivity is Cahill's estimate of what vibrations alone would carry in the same solid fully disordered, at high temperature, and isn't the crystal's.", "An elastically stable crystal can still have unstable vibrations.", "The remaining notes are on the crystal's structure and ground state.", "The gap in r²SCAN is typically 20 to 30% too narrow, by our tests."], "values": {"bulk_modulus_GPa": 94.1, "shear_modulus_GPa": 56.1, "young_modulus_GPa": 140, "poisson_ratio": 0.25, "elastically_stable": true, "elastic_constants_GPa": {"C11": 185, "C12": 70.7, "C13": 71.4, "C22": 149, "C23": 38.9, "C33": 165, "C44": 52.6, "C55": 63.4, "C66": 64.7, "C15": -1.2, "C25": 9.5, "C35": -12.0, "C46": 9.6}, "density_g_per_cm3": 2.85, "hydrostatic_bulk_modulus_GPa": 92.6, "bulk_modulus_bounds_GPa": [92.6, 95.7], "shear_modulus_bounds_GPa": [54.8, 57.3], "universal_anisotropy_index": 0.27, "bulk_over_shear_modulus": 1.68, "young_moduli_along_x_y_z_GPa": [134, 119, 134], "linear_compressibilities_along_x_y_z_per_TPa": [2.04, 4.68, 4.09], "longitudinal_sound_speed_km_per_s": 7.7, "transverse_sound_speed_km_per_s": 4.44, "mean_sound_speed_km_per_s": 4.93, "debye_temperature_K": 665, "minimum_lattice_thermal_conductivity_W_per_m_K": 1.9}, "structure": {"cell": {"a": 7.023, "b": 4.938, "c": 9.896, "beta": 90.03}, "sites": [["Na", "4e", 0.0015, 0.2097, 0.1102], ["Na", "4e", 0.2642, 0.6837, 0.1397], ["Be", "4e", 0.499, 0.6582, 0.412], ["Si", "4e", 0.278, 0.156, 0.3419], ["O", "4e", 0.0605, 0.2354, 0.3756], ["O", "4e", 0.3143, 0.6635, 0.8787], ["O", "4e", 0.3174, 0.207, 0.1807], ["O", "4e", 0.4385, 0.168, 0.9254]], "relaxed_in": "r²SCAN", "starting_structure": "a calculated one from the Materials Project"}, "ground_state": {"method": "r²SCAN", "program": "dft", "energy_above_hull_meV_per_atom": 0, "magnetic_order": "none"}, "run_times": {"this_property": ["r²SCAN relaxation in a fixed cell for the elastic constants, 9 runs (32 atoms, 48 k-points): from 13 s (2 steps) to 28 s (5 steps) on 16 vCPUs (AMD EPYC), summing to 3.0 min."]}}